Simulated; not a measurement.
{"formula": "CrO2", "space_group": "Pnma", "property": "magnetic ordering temperature, exchange couplings and magnons", "method": {"name": "r²SCAN linear response, with a classical Monte Carlo", "program": "The DFT code and UppASD 6.0.2"}, "notes": ["The spins are turned slightly, with all the electrons free to relax, and the energy is mapped on E = −Σ J e·e over pairs of unit vectors, so a positive J favours parallel spins.", "The response leaves out the U with which the crystal was relaxed.", "The Curie–Weiss temperature is much rougher than an ordering temperature, and can have the wrong sign where couplings compete.", "A coupling's neighbours are the number of such pairs that an atom of its first site has, on average.", "The remaining notes are on the crystal's structure and ground state.", "r²SCAN+U can choose the wrong magnetic order, or give one to a crystal that really has none."], "caution": "Some of these results are doubtful; see the notes after them.", "values": {"curie_temperature_K": 756, "mean_field_temperature_K": 1040, "curie_weiss_temperature_K": 1040, "model_keeps_the_order": true, "magnon_bandwidth_meV": 410, "spin_wave_stiffness_meV_Å2": 435, "exchange_stiffness_pJ_per_m": 11, "mean_spins_with_what_they_induce_μB": {"Cr": 2.0}, "chief_couplings": [{"pair": "Cr–Cr", "distance_Å": 2.93, "neighbours": 4, "J_meV": 32.0}, {"pair": "Cr–Cr", "distance_Å": 3.43, "neighbours": 4, "J_meV": 35.0}, {"pair": "Cr–Cr", "distance_Å": 4.64, "neighbours": 2, "J_meV": 1.0}]}, "measured": ["Measured on CrO2 (P42/mnm): Curie temperature 125 °C, or 398 K (powder).", "Measured on CrO2 (rutile, P42/mnm): Curie temperature 390 K (approximate).", "Measured on CrO2 (P42/mnm): Curie temperature 400 K (approximate).", "Measured on CrO2 (P42/mnm): spin stiffness 112.3 meV Å² (assuming an isotropic stiffness, from the magnetisation by Bloch's law)."], "structure": {"cell": {"a": 9.192, "b": 2.928, "c": 4.641}, "sites": [["Cr", "4c", 0.1384, 0.25, -0.0121], ["O", "4c", 0.2786, 0.25, 0.6996], ["O", "4c", 0.4612, 0.25, 0.3043]], "relaxed_in": "r²SCAN+U (U = 1 eV on Cr)", "starting_structure": "a calculated one from the Materials Project"}, "ground_state": {"method": "r²SCAN+U", "program": "dft", "energy_above_hull_meV_per_atom": 76, "magnetic_order": "ferromagnetic"}, "notes_on_the_results": {"notes": ["An oxide or a halide without a gap is often a false metal, whose couplings can be far from the real crystal's.", "In this calculation it is a metal.", "All of one atom's couplings add up to: Cr +268 meV. The model fades them out between 12 and 24 Å, and each sum is of the faded ones, though the chief couplings are given whole.", "In the model this order is stable against every small turn, so no spiral, canting or other order lies lower.", "The magnons are from linear spin-wave theory without anisotropy. The higher magnons would be broadened by the electrons' spin flips.", "The response is on a k-mesh of 918 points, with a smearing of 0.1 eV.", "A metal's distant couplings converge slowly. In our test on 142 metals of up to 16 atoms, by the force theorem, a k-mesh 1.5 times as fine, with the couplings faded out by 36 Å, changed the mean-field temperature by a median 1%. It changed those stiffnesses and magnon speeds that we would give as values by a median 3%, and one in ten by over 14%, and it reversed the order's stability against small turns in 9 of the metals.", "The remaining notes are on the crystal's structure and ground state.", "The crystal lies 76 meV per atom above another structure of this formula, one from the Materials Project in space group P4_2/mnm.", "The crystal comes out as a metal with its U, which suits insulators: a U favours moments, and an order of charges or orbitals that would open a gap can be missed."]}, "run_times": {"this_property": ["r²SCAN single point (12 atoms, 112 k-points, spin-polarised, light settings): 16 s on 4 vCPUs (AMD EPYC).", "r²SCAN single point with exchange couplings (12 atoms, 918 k-points, spin-polarised): 8.3 min on 8 vCPUs (Intel Xeon).", "UppASD, classical Heisenberg Monte Carlo temperature scan with the model's ground state and spin waves (4 spins and 3,740 couplings per cell, supercells of some thousands of spins): 6.4 min on 2 vCPUs (AMD EPYC).", "Together these used 80 vCPU-minutes."]}}